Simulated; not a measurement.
{"material": "amorphous W₆₄Ta₃₆", "nominal_atomic_percent": {"Ta": 36.0, "W": 64.0}, "how_its_cells_were_made": "The learned potential PET-MAD-S 1.6 cooled 6 melts of about 100 atoms (starting temperature 3300 to 3500 K) at 26 to 250 K/ps, with its pressure corrected to DFT's, to 45% of their starting temperature, and then to 300 K in a few ps. VASP, in r²SCAN at one k-point, without spin, then relaxed each glass's atoms and volume at 0 K. So fast a quench leaves more disorder than a real glass has, and the composition may really crystallise or unmix.", "cell": "Number 2 of 6. One cell's values scatter about the glass's.", "atoms_in_the_cell": {"Ta": 36, "W": 64}, "structure": {"method": "A learned potential's quench, relaxed in r²SCAN by VASP.", "cubic_cell_side_angstrom": 11.976, "positions_angstrom": {"Ta": [[4.35, 5.97, 9.67], [10.77, 1.08, 10.73], [6.31, 8.32, 8.24], [10.41, 5.62, 8.67], [2.11, 11.07, 2.47], [0.39, 10.2, 9.34], [8.41, 1.9, 0.81], [5.22, 0.5, 5.46], [10.67, 7.04, 5.82], [7.49, 3.75, 8.19], [3.67, 1.38, 2.19], [0.95, 4.75, 1.96], [1.79, 2.85, 7.29], [4.67, 3.09, 6.5], [6.34, 7.21, 5.46], [1.54, 1.92, 9.96], [1.03, 8.91, 4.7], [2.0, 7.68, 2.29], [7.35, 11.4, 7.51], [1.5, 5.02, 9.27], [5.77, 9.76, 5.63], [8.52, 9.06, 6.23], [3.6, 7.97, 6.54], [1.88, 10.37, 7.12], [11.84, 4.39, 11.29], [0.01, 0.53, 7.71], [5.31, 10.79, 2.92], [10.85, 9.58, 11.38], [8.05, 8.85, 10.5], [4.61, 10.48, 7.96], [6.94, 4.56, 5.4], [5.09, 3.14, 3.9], [5.24, 5.75, 0.17], [4.02, 1.32, 11.08], [0.64, 1.97, 3.17], [1.99, 9.06, 11.79]], "W": [[9.68, 6.67, 11.12], [0.14, 11.53, 4.56], [0.76, 7.61, 7.47], [4.0, 3.32, 9.08], [9.83, 11.88, 6.04], [6.74, 9.74, 0.73], [5.63, 3.18, 1.34], [2.77, 8.22, 9.12], [11.83, 9.72, 2.05], [7.75, 11.28, 4.63], [8.44, 11.21, 2.2], [3.58, 5.24, 2.37], [2.84, 5.42, 7.14], [11.35, 7.15, 3.19], [11.06, 0.28, 1.56], [10.66, 3.04, 1.4], [3.29, 0.77, 7.84], [1.53, 6.29, 4.66], [9.58, 4.18, 6.16], [9.27, 3.62, 10.53], [9.65, 10.89, 8.86], [7.7, 1.18, 10.13], [9.24, 1.64, 8.01], [0.21, 4.88, 6.6], [0.26, 7.37, 10.09], [6.22, 3.45, 10.75], [1.27, 2.1, 0.6], [8.67, 6.54, 3.98], [8.19, 3.66, 3.19], [4.24, 5.53, 4.99], [6.12, 10.95, 10.22], [10.04, 9.53, 4.05], [11.07, 4.42, 4.0], [7.11, 8.7, 3.32], [8.77, 11.26, 11.65], [5.03, 8.46, 10.75], [4.56, 8.24, 1.37], [6.15, 5.84, 2.87], [7.33, 7.2, 0.79], [7.56, 1.95, 5.72], [7.31, 6.12, 10.01], [4.1, 10.82, 0.43], [1.2, 11.59, 11.85], [11.21, 9.77, 6.72], [2.11, 3.78, 4.63], [7.84, 4.62, 0.55], [5.82, 1.45, 8.34], [5.56, 5.63, 7.48], [3.11, 3.93, 11.72], [9.91, 5.63, 1.68], [6.79, 1.27, 3.1], [8.25, 6.36, 7.15], [10.01, 8.26, 8.65], [11.88, 7.19, 0.62], [2.41, 1.18, 5.1], [9.72, 1.41, 3.7], [11.26, 3.14, 8.64], [4.12, 8.08, 3.91], [2.5, 6.46, 11.71], [9.38, 8.58, 1.46], [3.04, 10.93, 9.98], [3.23, 10.62, 4.91], [6.22, 0.48, 0.6], [11.48, 2.25, 5.69]]}}, "density": {"method": "The volume that VASP's r²SCAN gave after the learned potential's quench.", "known_error": "Against 31 measured amorphous metals it was 3% high on average, and its root-mean-square error in a change was 9%.", "g_per_cm3": 17.7}, "resistivity": {"method": "Calculated by the Kubo–Greenwood formula, in r²SCAN without spin, by our plane-wave PAW DFT code, at 500 eV on a shifted 3×3×3 mesh. The formula's delta function is broadened to a half-width of 0.1 eV at 1/e of its height. The conductivity is averaged over the axes. The structure is VASP's relaxed one, with no thermal motion, so the temperature enters only by the Fermi function. Spin–orbit coupling, localisation beyond the cell, and a real sample's impurities, voids and surfaces are left out.", "known_error": "It narrowly missed our bar on 93 measured amorphous metals with under 40% of Mn, Fe and Co. It was about 10% low on average, and the root-mean-square error of the logarithm was 26% (32% among films), against 53% for one constant. By a split made afterwards, the 71 that are based on transition metals give 21% against 28%, with 83% of clearly different pairs in the right order, where our bar is 85%. All ten that measure over 300 µΩ cm came out at 0.4 to 0.7 of that. Only one of the 93 held nitrogen, and none was a boride or phosphide of an early transition metal.", "cautions": ["Some of these results are doubtful; see the notes after them."], "at_300_k_microohm_cm": 138.0, "at_other_broadenings_microohm_cm": {"0.05 eV": 150.0, "0.2 eV": 137.0, "0.4 eV": 135.0}, "notes_on_the_results": {"cautions": ["In this cell, Bragg reflections are stronger than in most of our glasses, and such partial order can lower the resistivity.", "Among the checked alloys that were calculated at 100 to 200 µΩ cm, one constant did as well as this method (22%), so a small difference from another such alloy may not be real."]}}, "density_of_states": {"method": "Our sums over the same levels, in r²SCAN without spin, by our plane-wave PAW DFT code, each broadened by exp(−x²/s²) with s = 0.15 eV, and counting both spins.", "known_error": "It wasn't checked against measurements. A measured Sommerfeld coefficient is larger than the bare one, by the electrons' coupling to vibrations and spins.", "at_the_fermi_level_per_ev_and_atom": 0.71}, "run_times": ["r²SCAN ground state and Kubo–Greenwood sums in our DFT code (100 atoms): 348 s on 16 vCPUs (AMD EPYC)."]}